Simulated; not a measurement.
{"formula": "CaLa2Zn2", "space_group": "P4/mbm", "property": "relaxed structure and formation energy", "method": {"name": "r²SCAN", "program": "dft", "known_error": "On alloys and other crystals with few anions or none in our tests, it missed measured formation enthalpies by 0.05 eV per atom and volumes by 1.5% on average. Its competing phases and elements may have used any of our builds. Put on one zero, their energies agreed within 0.13 meV per atom in nine of ten, but about one magnetic run in fifty ended in another state."}, "notes": ["The hull is built from a list of measured and predicted phases of these elements, in the same method. Most of those were relaxed by a learned potential and then loosely by DFT, which in a few left the potential's cell as it was.", "The states at the Fermi level are averaged over about 0.1 eV.", "The formation energy is relative to fcc Ca, double hcp La and hcp Zn.", "Our list of phases has no other structure of this formula, so none was compared."], "caution": "Some of these results are doubtful; see the notes after them.", "values": {"formation_energy_eV_per_atom": -0.222, "energy_above_hull_meV_per_atom": 46, "cohesive_energy_eV_per_atom": 2.8, "band_gap_eV": 0.0, "states_at_fermi_level_per_eV_per_atom": 0.87, "unenhanced_sommerfeld_coefficient_mJ_per_K2_per_mol_of_atoms": 2.05, "density_g_per_cm3": 5.07, "volume_Å3_per_atom": 29.37, "magnetic_order": "ferromagnetic", "kind_of_order_is_decided_in_this_method": false, "net_moment_μB_per_formula_unit": 1.21, "dimensions_of_bonding": 3, "is_polar": false, "nearest_neighbours_Å": {"Zn–Zn": 3.19, "La–Zn": 3.21, "Ca–Zn": 3.43}, "neighbours": {"Ca": "4 Zn at 3.43 Å, 8 La at 3.79 Å and 2 Ca at 3.85 Å", "La": "6 Zn at 3.21 Å, 4 Ca at 3.79 Å and 3 La (2 at 3.85 and 1 at 4.02 Å)", "Zn": "1 Zn at 3.19 Å, 6 La at 3.21 Å and 2 Ca at 3.43 Å"}, "lowest_mixture_of_other_formulas": [{"formula": "CaLaZn2", "space_group": "Fm-3m", "share_of_atoms": 0.533, "formation_energy_eV_per_atom": -0.322, "structure_is_from": "the Materials Project"}, {"formula": "La2Zn", "space_group": "I4/mmm", "share_of_atoms": 0.4, "formation_energy_eV_per_atom": -0.242, "structure_is_by_analogy": true}, {"formula": "Ca", "share_of_atoms": 0.067}], "energy_above_that_mixture_meV_per_atom": 46}, "structure": {"cell": {"a": 8.729, "c": 3.855}, "sites": [["Ca", "2a", 0, 0, 0], ["La", "4h", 0.1629, 0.6629, 0.5], ["Zn", "4g", 0.3707, 0.8707, 0]], "relaxed_in": "r²SCAN", "before_relaxation": {"source": "a calculated one from the Alexandria database", "space_group": "P4/mbm", "cell": {"a": 8.745, "c": 3.833}, "sites": [["Ca", "2a", 0, 0, 0], ["La", "4h", 0.1622, 0.6622, 0.5], ["Zn", "4g", 0.3686, 0.8686, 0]]}}, "notes_on_the_results": {"notes": ["DFT reaches this structure both by itself and after a learned potential has taken the relaxation's first steps. No distortion of lower symmetry was looked for, except any that an order of spins or orbitals brings, so the crystal may be unstable against one.", "The magnetic order is undecided, since the lowest states are too close to rank with confidence. DFT often gives a metal weak moments that the real one lacks, so this one's may not be real."]}, "run_times": {"relaxation_and_ground_state": ["The learned potential PET-MAD, first guess at the structure, which DFT may not use (10 atoms): 15 s on 4 vCPUs (AMD EPYC).", "r²SCAN single point, 8 runs (10 atoms): from 14 s (160 k-points, light settings) to 89 s (160 k-points, spin-polarised, light settings) on 4 vCPUs (AMD EPYC), summing to 6.3 min.", "r²SCAN single point, 12 runs (spin-polarised): from 16 s (20 atoms, 96 k-points, light settings) to 12 min (40 atoms, 108 k-points, light settings) on 16 vCPUs (AMD EPYC), summing to 18 min.", "r²SCAN relaxation, 3 runs (10 atoms, spin-polarised): from 13 s (63 k-points, 2 steps) to 38 s (160 k-points, 7 steps) on 16 vCPUs (AMD EPYC), summing to 74 s.", "r²SCAN single point with band energies (10 atoms, 288 k-points, bands at 103 k-points, spin-polarised): 28 s on 16 vCPUs (AMD EPYC).", "Together these used 5.7 vCPU-hours."]}}